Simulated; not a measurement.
{"formula": "TaNi2Au", "space_group": "I-4m2", "property": "orbital make-up of the electronic states", "method": {"name": "r²SCAN, with Löwdin's projections of the states", "program": "our DFT code", "known_error": "In our tests on 61 crystals, our DFT code and VASP agreed within 0.05 eV on a centre and 1 point on a share nine times in ten, but another choice of orbitals often changes a share by 10 to 60% of itself, and typically moves a centre by 0.1 eV, or by 0.3 for an early metal's d and 0.7 for a metal's p."}, "notes": ["Our DFT code projects the states on free atoms' orbitals, made orthogonal by Löwdin's method, and our own script averages over energy, so counts and shares are approximate.", "A shell's centre is the mean energy of the middle 80% of its filled states, over all its element's atoms, and its marks are the means around their 10% and 90% points. Its count includes its share of the bonds, so a formally empty shell has one too.", "Energies are from the Fermi level, and states are counted down to −12 eV, or −17 for Ta 5d. A shell may have gaps between its marks, so its centre is a mean and needn't be a level. Weight in a distant band can pull a mark far out, and the centre too.", "Densities of states are of both spins, and are converged to about 5%, except beside narrow peaks and in dips. Those at the Fermi level are averaged over about 0.1 eV, so beside a steep edge they take in its tail.", "The rest of the states lies in shells that aren't named, such as most elements' outer s, or in no orbital, as between the atoms. Most metals' empty p shells aren't projected on, so their neighbours' counts and shares take in part of that weight.", "These states are calculated without spin–orbit coupling, which would split Au 5d and Ta 5d."], "caution": "The crystal's structure or ground state is in some doubt; see the notes after the results.", "values": {"filled_shells": {"Ta 5d": {"electrons_per_atom": 4.1, "centre_eV": -3.53, "lower_mark_eV": -7.0, "upper_mark_eV": -0.7}, "Ni 3d": {"electrons_per_atom": 8.9, "centre_eV": -2.33, "lower_mark_eV": -4.0, "upper_mark_eV": -1.3}, "Au 5d": {"electrons_per_atom": 9.4, "centre_eV": -6.4, "lower_mark_eV": -7.3, "upper_mark_eV": -3.8}}, "states_at_the_fermi_level_per_eV_per_atom": 0.67, "mean_states_per_eV_per_atom_in_ranges_from_the_fermi_level": {"−1.5 to 0 eV": 0.75, "−0.3 to 0 eV": 0.46, "0 to 0.3 eV": 0.89, "0 to 1.5 eV": 0.86}, "shares_at_the_fermi_level_percent": {"Ta 5d": 47, "Ni 3d": 34, "Au 5d": 4, "the rest": 14}, "states_at_the_fermi_level_per_eV_per_atom_of_its_element": {"Ta 5d": 1.27, "Ni 3d": 0.46, "Au 5d": 0.12}}, "structure": {"cell": {"a": 3.694, "c": 8.052}, "sites": [["Ta", "2a", 0, 0, 0], ["Ni", "2b", 0, 0, 0.5], ["Ni", "2c", 0, 0.5, 0.25], ["Au", "2d", 0, 0.5, 0.75]], "relaxed_in": "r²SCAN", "starting_structure": "a calculated one from the Alexandria database"}, "ground_state": {"method": "r²SCAN", "program": "our DFT code", "energy_above_hull_meV_per_atom": 95, "magnetic_order": "ferromagnetic", "kind_of_order_is_decided_in_this_method": false}, "notes_on_the_results": {"notes": ["Within 1.5 eV of the Fermi level the density of states, per eV and atom and averaged over about 0.1 eV, is highest (2.19) at −1.35 eV. Within 1.5 eV of the Fermi level it is lowest (0.32) at −0.40 eV.", "The remaining notes are on the crystal's structure and ground state.", "The magnetic order is undecided, since the lowest states are too close to rank with confidence. DFT often gives a metal weak moments that the real one lacks, so this one's may not be real."]}, "run_times": {"this_property": ["Our DFT code, r²SCAN single point with density of states (4 atoms, 11×11×11 k-mesh, 20×20×20 k-mesh for the density of states, spin-polarised): 40 s on 16 vCPUs (AMD EPYC)."]}}